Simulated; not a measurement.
{"formula": "RbBa2IO6", "space_group": "R-3", "property": "spin–orbit splittings at the band edges", "method": {"name": "r²SCAN with spin–orbit coupling", "program": "dft", "known_error": "In our tests on 11 semiconductors with no atom heavier than tellurium, r²SCAN's split-off energies were typically 5% under the measured ones (in Carrier and Wei, arXiv:cond-mat/0403409), while its gaps are usually too narrow, and its spin splittings have had only one test against measurement (Sakano et al., arXiv:1205.3005)."}, "notes": ["The bands, and so the gap, were made self-consistent with spin–orbit coupling, with no atom moved.", "The crystal has an inversion, which with time reversal keeps every level twofold, so no band's spins are split.", "Coordinates of k are in the reciprocal axes of the conventional cell.", "The remaining notes are on the crystal's structure and ground state.", "The gap in r²SCAN is typically 20 to 30% too narrow, by our tests."], "caution": "The crystal's structure or ground state is in some doubt; see the notes after the results.", "structure": {"cell": {"a": 6.394, "c": 14.634}, "sites": [["Rb", "3a", 0, 0, 0], ["Ba", "6c", 0, 0, 0.2565], ["I", "3b", 0, 0, 0.5], ["O", "18f", 0.0444, 0.2598, 0.5748]], "relaxed_in": "r²SCAN", "starting_structure": "a calculated one from the Alexandria database"}, "values": {"r²SCAN_gap_without_the_coupling_eV": 3.54, "r²SCAN_gap_with_the_coupling_eV": 3.55, "valence_top_at": "zone-boundary point k = (0.5, 0, 0.5)", "conduction_bottom_at": "Γ", "valence_spin_splitting_meV": 0, "valence_spin_splitting_coefficient_α_eV_Å": 0, "conduction_spin_splitting_meV": 0, "conduction_spin_splitting_coefficient_α_eV_Å": 0}, "ground_state": {"method": "r²SCAN", "program": "dft", "energy_above_hull_meV_per_atom": 27, "magnetic_order": "none"}, "notes_on_the_results": {"notes": ["Without the coupling, neither edge is a threefold level that lies clear of the other bands, so no split-off energy is given.", "The remaining notes are on the crystal's structure and ground state.", "The crystal lies 27 meV per atom above another structure of this formula, one from our own calculations in space group P2_1/m."]}, "run_times": {"this_property": ["r²SCAN+SOC single point with band energies (10 atoms, 4×4×4 k-mesh, with a search for the band edges over many further k-points): 9 s on 16 vCPUs (Intel Xeon)."]}}